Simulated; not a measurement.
{"formula": "Sr2MnGaSe5", "space_group": "Cmc2_1", "property": "Bader charges", "method": {"name": "r²SCAN+rVV10, with Bader's analysis of the density", "program": "our DFT code", "known_error": "In our tests on over 100 crystals, our DFT code's and VASP's mean charges of an element differed by 0.01 e in the median, and by about 0.3 e at most, in perchlorates, where our DFT code's match a calculation with all the electrons."}, "notes": ["Sites are numbered by element in the order of the structure's list, and are given only where an element's atoms differ by 0.05 e or more.", "A Bader charge is not an oxidation state: in a salt it's usually smaller, and in an alloy it also counts how the atoms share the space.", "Our own script averages the atoms' charges, and gives any maximum of the density on a bond between two like atoms of a non-metal or metalloid to those atoms.", "Electrons between the atoms, as in an electride, count as an atom's unless the density has a maximum there.", "The remaining notes are on the crystal's structure and ground state.", "Without a U, r²SCAN+rVV10 can turn an insulating sulfide or selenide with moments into a metal, as r²SCAN did GaV₄S₈ in our tests, though most such metals had no gap in HSE06 either.", "r²SCAN+rVV10 can give a metal moments that are too large, or that the real one lacks, and can choose the wrong order."], "structure": {"cell": {"a": 3.994, "b": 17.809, "c": 12.631}, "sites": [["Sr", "4a", 0, 0.1184, 0], ["Sr", "4a", 0, 0.1327, 0.3672], ["Mn", "4a", 0, 0.2096, 0.6576], ["Ga", "4a", 0, 0.4372, 0.2512], ["Se", "4a", 0, 0.0555, 0.6393], ["Se", "4a", 0, 0.2887, 0.0251], ["Se", "4a", 0, 0.3068, 0.3066], ["Se", "4a", 0, 0.3504, 0.6794], ["Se", "4a", 0, 0.497, 0.9113]], "relaxed_in": "r²SCAN+rVV10", "starting_structure": "a calculated one from the Alexandria database"}, "values": {"mean_charges_e": {"Sr": 1.51, "Mn": 1.21, "Ga": 1.06, "Se": -1.06}, "charges_of_unlike_sites_e": {"Se1": -0.83, "Se2": -1.11, "Se3": -1.05, "Se4": -1.18, "Se5": -1.12}, "mean_basin_volumes_Å3": {"Sr": 18.9, "Mn": 12.0, "Ga": 13.9, "Se": 32.2}}, "ground_state": {"method": "r²SCAN+rVV10", "program": "our DFT code", "energy_above_hull_meV_per_atom": 61, "magnetic_order": "ferromagnetic"}, "run_times": {"this_property": ["Our DFT code, r²SCAN+rVV10 single point with Bader charges (18 atoms, 300 k-points, spin-polarised): 4.3 min on 16 vCPUs (AMD EPYC)."]}}